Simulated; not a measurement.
{"formula": "Cs2Ni(NO3)4", "space_group": "P-1", "property": "dielectric response", "method": {"name": "r²SCAN+U (U = 2.4 eV on Ni) finite displacements for the vibrations and the Born charges, by forces and Berry phases, and HSE06 perturbation theory for the electronic permittivity, at 0 K, in its magnetic order", "program": "dft", "known_error": "In our tests of this method on magnetic insulators in which HSE06 gave a value, most of them with a U, the electronic permittivity was typically 5% from the measured one (12 crystals, whose mean errors reached 10%), and the static one typically 7% (15, many measured at room temperature, whose mean errors reached 21%)."}, "notes": ["Perturbation theory here doesn't take r²SCAN with spin, so the electronic permittivity is HSE06's, on the same structure.", "The indices and the reflectance, at normal incidence, hold well below the gap and above the vibrations, and the polarisability is by Clausius and Mossotti's relation. A single permittivity is a mean over directions, and the single index and the reflectance follow from the mean electronic permittivity. The principal indices are listed lowest first, and the birefringence is their spread.", "Tensors have x along a and y in the plane of a and b, and a Born tensor is that of the atom at its site's listed position, with a row for each direction of the field. An element's sites are numbered in the structure's order.", "The listed frequencies are harmonic, at Γ and transverse, with each degenerate set given once. Stability away from Γ wasn't calculated.", "The remaining notes are on the crystal's structure and ground state.", "In our tests on oxides of divalent Mn or Ni, the gap in r²SCAN with a U was mostly too narrow, by up to 1.8 eV.", "r²SCAN+U can choose the wrong magnetic order, or give one to a crystal that really has none."], "caution": "The crystal's structure or ground state is in some doubt; see the notes after the results.", "values": {"static_permittivity": 4.88, "electronic_permittivity": 2.3, "ionic_permittivity": 2.57, "refractive_index": 1.52, "principal_refractive_indices": [1.484, 1.53, 1.54], "birefringence": 0.056, "reflectance_below_the_gap": 0.042, "electronic_polarisability_Å3_per_formula_unit": 21.9, "static_permittivity_tensor": [[4.97, 0.21, 0.16], [0.21, 4.75, -0.19], [0.16, -0.19, 4.92]], "electronic_permittivity_tensor": [[2.26, -0.01, -0.08], [-0.01, 2.34, 0], [-0.08, 0, 2.31]], "born_charges_e": [{"site": "Cs1", "mean": 1.37, "tensor": [[1.39, 0.04, -0.19], [0.11, 1.41, 0.02], [-0.02, 0.01, 1.32]]}, {"site": "Cs2", "mean": 1.4, "tensor": [[1.28, -0.04, -0.01], [-0.12, 1.38, 0.04], [-0.12, 0, 1.54]]}, {"site": "Ni", "mean": 1.83, "tensor": [[2.17, -0.11, 0.31], [-0.12, 1.77, 0.07], [0.21, 0.11, 1.56]]}, {"site": "N1", "mean": 1.9, "tensor": [[1.51, -0.26, -1.41], [-0.45, 2.26, -0.15], [-1.34, -0.4, 1.93]]}, {"site": "N2", "mean": 1.78, "tensor": [[1.39, -1.28, -0.05], [-1.22, 1.75, -0.31], [-0.21, -0.3, 2.2]]}, {"site": "N3", "mean": 1.83, "tensor": [[1.42, 1.1, 0.71], [1.01, 1.67, -0.24], [0.77, -0.11, 2.4]]}, {"site": "N4", "mean": 1.87, "tensor": [[1.75, 0.57, -1.28], [0.85, 2.33, 0.26], [-1.01, 0.48, 1.53]]}, {"site": "O1", "mean": -0.98, "tensor": [[-0.6, 0.06, 0.25], [0.14, -1.57, 0.33], [0.25, 0.39, -0.76]]}, {"site": "O2", "mean": -0.98, "tensor": [[-0.99, 0.8, -0.28], [0.73, -1.23, 0.3], [-0.23, 0.29, -0.72]]}, {"site": "O3", "mean": -1.07, "tensor": [[-1.14, -0.11, 0.83], [-0.04, -0.69, 0.18], [0.88, 0.28, -1.38]]}, {"site": "O4", "mean": -1.05, "tensor": [[-1.08, 0.56, 0.64], [0.56, -1.1, -0.37], [0.63, -0.33, -0.98]]}, {"site": "O5", "mean": -0.94, "tensor": [[-0.72, 0.16, 0.52], [0.04, -0.97, -0.49], [0.35, -0.47, -1.12]]}, {"site": "O6", "mean": -0.93, "tensor": [[-0.62, 0.42, -0.08], [0.37, -0.79, 0.25], [-0.06, 0.26, -1.37]]}, {"site": "O7", "mean": -0.99, "tensor": [[-0.94, -0.4, -0.68], [-0.35, -0.68, -0.24], [-0.7, -0.3, -1.34]]}, {"site": "O8", "mean": -1.02, "tensor": [[-0.84, -0.52, 0.22], [-0.57, -1.63, -0.16], [0.18, -0.18, -0.6]]}, {"site": "O9", "mean": -0.93, "tensor": [[-0.61, -0.32, -0.2], [-0.21, -0.81, 0.35], [-0.28, 0.26, -1.38]]}, {"site": "O10", "mean": -1.01, "tensor": [[-0.97, -0.66, -0.13], [-0.65, -1.23, 0.06], [-0.16, 0.01, -0.83]]}, {"site": "O11", "mean": -0.98, "tensor": [[-0.96, 0.48, 0.21], [0.53, -0.88, -0.16], [0.27, -0.13, -1.11]]}, {"site": "O12", "mean": -1.11, "tensor": [[-1.43, -0.49, 0.62], [-0.64, -1.0, 0.25], [0.59, 0.14, -0.91]]}], "infrared_active_frequencies_cm-1": [35, 39, 46, 58, 61, 67, 70, 73, 79, 82, 88, 94, 98, 102, 117, 119, 126, 137, 146, 161, 166, 174, 206, 212, 224, 234, 254, 276, 319, 321, 705, 706, 717, 728, 750, 764, 765, 773, 804, 804, 808, 814, 1052, 1055, 1056, 1066, 1301, 1306, 1327, 1337, 1472, 1489, 1533, 1544], "permittivity_that_each_adds": [0.02, 0.04, 0.43, 0.16, 0.13, 0.37, 0.17, 0.2, 0.13, 0.04, 0.07, 0.04, 0.07, 0.06, 0.01, 0.15, 0.02, 0.01, 0.01, 0.02, 0.03, 0.0, 0.0, 0.0, 0.01, 0.0, 0.01, 0.05, 0.05, 0.09, 0.0, 0.0, 0.0, 0.0, 0.0, 0.0, 0.0, 0.0, 0.0, 0.0, 0.0, 0.0, 0.0, 0.0, 0.01, 0.0, 0.01, 0.04, 0.04, 0.01, 0.01, 0.03, 0.03, 0.01], "other_optical_frequencies_cm-1": [28, 31, 38, 45, 48, 52, 55, 60, 60, 71, 76, 81, 82, 87, 96, 102, 114, 118, 123, 131, 138, 145, 161, 168, 173, 206, 215, 225, 234, 254, 280, 319, 323, 705, 706, 717, 728, 750, 765, 765, 773, 804, 805, 809, 815, 1052, 1054, 1058, 1066, 1300, 1308, 1330, 1353, 1474, 1495, 1538, 1542], "highest_polar_longitudinal_frequency_cm-1": 1565}, "structure": {"cell": {"a": 6.262, "b": 7.762, "c": 13.317, "alpha": 88.46, "beta": 78.64, "gamma": 72.3}, "sites": [["Cs", "2i", 0.159, 0.2208, 0.0966], ["Cs", "2i", 0.3502, 0.2973, 0.4208], ["Ni", "2i", 0.4392, 0.7645, 0.2356], ["N", "2i", 0.0053, 0.8731, 0.3766], ["N", "2i", 0.242, 0.4661, 0.7052], ["N", "2i", 0.3068, 0.6525, 0.0935], ["N", "2i", 0.3157, 0.9609, 0.8102], ["O", "2i", 0.0708, 0.7129, 0.4007], ["O", "2i", 0.0946, 0.5854, 0.6749], ["O", "2i", 0.129, 0.9302, 0.3024], ["O", "2i", 0.1755, 0.0188, 0.5785], ["O", "2i", 0.1809, 0.0669, 0.878], ["O", "2i", 0.2295, 0.4242, 0.7982], ["O", "2i", 0.2452, 0.5998, 0.0221], ["O", "2i", 0.3088, 0.8061, 0.7962], ["O", "2i", 0.3052, 0.5753, 0.1784], ["O", "2i", 0.3803, 0.7904, 0.0871], ["O", "2i", 0.4256, 0.3752, 0.6442], ["O", "2i", 0.476, 0.0086, 0.7505]], "relaxed_in": "r²SCAN+U (U = 2.4 eV on Ni)", "starting_structure": "a calculated one from the Materials Project"}, "ground_state": {"method": "r²SCAN+U", "program": "dft", "energy_above_hull_meV_per_atom": 0, "magnetic_order": "ferromagnetic", "kind_of_order_is_decided_in_this_method": false}, "notes_on_the_results": {"notes": ["Of the 2.57 that the ions add to the mean permittivity, 0.43 comes from the vibration at 46 cm⁻¹ (kinetic energy 49% O, 38% Cs and 11% N) and 0.37 from that at 67 cm⁻¹ (50% Cs and 36% O). The polar vibrations' mean frequency, weighted by what each adds and taken over inverse squares, is 70 cm⁻¹. That leaves out those under 46 cm⁻¹, which together add only 0.06.", "The lowest optical vibration's kinetic energy is 42% O, 35% Cs, 12% Ni and 11% N, and the highest one's 69% N and 31% O.", "The structure's symmetry forbids piezoelectricity.", "For comparison, the crystal was relaxed again and calculated wholly in PBEsol, with a U of 6.2 eV on Ni. Its volume there is 1.8% larger. Its gap on the k-mesh is then 3.08 eV. That gives a mean electronic permittivity of 2.41 and a static one of 5.66, with the lowest vibration at 25 cm⁻¹. That relaxation, and any run in PBEsol with phonons or Berry phases, count in this record's times, but not in its values.", "The remaining notes are on the crystal's structure and ground state.", "The magnetic order is undecided, since the lowest states are too close to rank with confidence."]}, "run_times": {"this_property": ["r²SCAN+U finite-difference Γ-point phonons with their ground state (38 atoms, 18 k-points, spin-polarised): 51 min on 16 vCPUs (Intel Xeon).", "r²SCAN+U single point with Berry-phase polarisation, 115 runs (38 atoms, 24 k-points, spin-polarised): 25 to 95 s each on 16 vCPUs, summing to 89 min.", "HSE06 single point (38 atoms, 6 k-points, spin-polarised): 43 s on 16 vCPUs (Intel Xeon).", "HSE06 DFPT permittivity and Born charges with their ground state (38 atoms, 6 k-points, further k-points of its own for the field's response, spin-polarised): 7.9 min on 32 vCPUs (Intel Xeon).", "PBEsol+U single point, 2 runs (38 atoms, spin-polarised): 13 s (18 k-points) and 41 s (80 k-points) on 16 vCPUs (Intel Xeon).", "PBEsol+U relaxation (38 atoms, 18 k-points, spin-polarised, 10 steps): 58 s on 16 vCPUs (Intel Xeon).", "PBEsol+U single point with band energies, 2 runs (38 atoms, 80 k-points, spin-polarised): 74 s (bands at 7 k-points) and 2.1 min (bands at 109 k-points) on 16 vCPUs (Intel Xeon).", "PBEsol+U DFPT Γ-point phonons, permittivity and Born charges with their ground state (38 atoms, 18 k-points, further k-points of its own for the field's response, spin-polarised): 6.4 min on 16 vCPUs (Intel Xeon).", "Together these used 45 vCPU-hours."]}}